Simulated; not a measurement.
{"fragment": "CH3CC", "formula": "C3H3", "face": "Mo(321)", "about": "Part of a network of reactions for the thermal atomic layer deposition of Mo on itself. The slab was cut from the crystal at rev-vdW-DF2's lattice (a = 3.149 Å), and is 8.2 Å thick, with its lowest 45% of atoms held. It has narrow (110) terraces, between close-packed steps. In rev-vdW-DF2's tests of this slab with Cl, CO and an adatom, a finer k-mesh than the energies' moved an energy of adsorption by up to 0.02 eV (0.9%), a wider cell (where the site was the same) by 0.010 eV (0.5%), and more held layers by 0.007 eV (0.4%), where the percentages are of those energies' mean size.", "method": "Plane-wave PAW DFT. rev-vdW-DF2 made the structures and vibrations, from starts that learned potentials proposed, and r²SCAN+rVV10, optB88-vdW and RPBE are single points on those structures. optB88-vdW is close kin to rev-vdW-DF2, so their agreement shows little, and RPBE has no dispersion, so it binds large fragments too weakly. A star marks what is adsorbed. Each fragment is alone in its cell on a clean face, where a film that grows is crowded and rough. Energies are electronic, with no zero-point energy unless they say so. The slab is Mo66, with its lowest 30 atoms held, in a cell of 1.11 nm² by 25 Å, with a dipole correction. Its k-mesh is 2×2 shifted for structures and 3×3 for energies, which are extrapolated from a Gaussian smearing of 0.2 eV. Each energy had a search for lower electronic states. rev-vdW-DF2's also tested for a magnet, and the other methods have spin only where it found one. Free molecules and solids were relaxed in rev-vdW-DF2 too, in cells and meshes of their own, and each method has one cutoff for them and the slab. Atoms count as bonded within 1.22 times the sum of their covalent radii plus 0.1 Å, and hollows of different stacking aren't told apart. Wavenumbers are with the slab held still, so by the reduced mass the stretch of a bond to one of its atoms is too low, by up to about half where that atom is much the lighter.", "search": "The learned potential PET-MAD relaxed 112 starts, which were made by docking it at random sites. It then tried 64 changes to the lowest. Another learned potential relaxed 144 more starts. DFT relaxed 4 of the proposed structures.", "known_errors": ["Against 9 binding energies of H, O and small molecules on Ru, Rh and Ir, derived from measurements, the mean absolute error was 0.33 eV (29% of the mean size) in rev-vdW-DF2, 0.49 (43%) in r²SCAN+rVV10, 0.33 (29%) in optB88-vdW and 0.29 (25%) in RPBE. In rev-vdW-DF2, all of them were too strong. RPBE's error is mostly that of NH₃ and two alkanes, which it binds too weakly or not at all. In rev-vdW-DF2, 7 differences between them of over 0.2 eV (0.61 on average) were 25% off, and 100% had the right sign. So rev-vdW-DF2 missed our pass mark (0.2 eV and 25%, with differences under 50% off and 85% right in sign). Trends between faces are barely tested. No measured case had a halogen, a precursor or a large ligand, or was on Mo or a compound.", "A random 75 early fragments were searched again, about three times as hard and from another seed. In rev-vdW-DF2 that found a state over 0.1 eV lower (3% of a mean formation energy) in 6 of them, by at most 0.8 eV. The larger ones among them had had about 50 to 65 starts on PET-MAD, where later ones have 112."], "formation_energy_eV": {"reaction": "3 CH4(g) → CH3CC* + 4.5 H2(g)", "rev-vdW-DF2": 1.54, "r²SCAN+rVV10": 1.74, "optB88-vdW": 1.65, "RPBE": 2.64, "range": "1.10 eV, 58% of their mean size (0.20 eV without RPBE)", "signs": "agree"}, "in_rev-vdW-DF2": {"bonded": "C to 4 Mo; C to 3 Mo", "bonds_to_the_slab_Å": {"C1–Mo(s)": [2.14, 2.2, 2.21, 2.33], "C2–Mo(s)": [2.21, 2.24, 2.34]}, "own_bonds_Å": {"C1–C2": 1.42, "C2–C3": 1.51, "C3–H4": 1.11, "C3–H5": 1.1, "C3–H6": 1.11}, "bader_charge_e": -1.39, "bader_charges_e": {"C1": -0.85, "C2": -0.57, "C3": 0.02, "H4": -0.03, "H5": 0.03, "H6": 0.01}, "work_function_eV": {"clean": 4.45, "with_it": 4.28}, "d_band_centre_of_the_bonded_atoms_when_clean_eV": -0.19, "largest_move_of_a_slab_atom_Å": 0.12, "wavenumbers_cm-1": "112 130 219 294 324 358 421 555 885 957 1017 1217 1342 1379 1406 2822 2891 2969", "poses_and_their_eV_above_it_on_the_structures_mesh": [["C to 4 Mo; C to 3 Mo", 0.0], ["C to 3 Mo (×2)", 0.21], ["C to 3 Mo (×2)", 0.28]], "structure_Å": "C1 0.00 0.00 0.18; C2 -1.27 0.10 0.81; C3 -1.54 0.92 2.05; H4 -2.63 1.07 2.23; H5 -1.14 0.40 2.94; H6 -1.09 1.92 1.97; Mo(s) -1.32 0.71 -1.45; Mo(s) 0.75 -1.26 -1.46; Mo(s) 1.58 1.17 -0.65; Mo(s) -1.24 -1.97 0.01; Mo(s) -3.37 -0.12 0.06"}, "run_times": ["a search for a fragment's poses with the learned potential PET-MAD (72 atoms): 346 s on 16 vCPUs (Intel Xeon).", "relaxations with a learned potential, and not DFT (72 atoms): 18 s on one shared H100.", "rev-vdW-DF2 relaxation of a slab, 5 runs (66 to 72 atoms): 29 to 280 s each on 16 vCPUs (AMD EPYC, Intel Xeon).", "rev-vdW-DF2 single point on a slab, with a search for lower electronic states, 3 runs (66 to 72 atoms): 16 to 585 s each on 16 vCPUs (AMD EPYC, Intel Xeon).", "r²SCAN+rVV10 single point on a slab, with a search for lower electronic states, 2 runs (66 to 72 atoms): 117 to 254 s each on 16 vCPUs (AMD EPYC, Intel Xeon).", "optB88-vdW single point on a slab, with a search for lower electronic states, 2 runs (66 to 72 atoms): 36 to 212 s each on 16 vCPUs (AMD EPYC, Intel Xeon).", "RPBE single point on a slab, with a search for lower electronic states, 2 runs (66 to 72 atoms): 34 to 41 s each on 16 vCPUs (AMD EPYC).", "rev-vdW-DF2 force constants of an adsorbate by finite differences in the DFT code (72 atoms): 561 s on 16 vCPUs (AMD EPYC)."]}